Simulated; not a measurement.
{"formula": "Ba4Ga2Te2S5", "space_group": "P4/mbm", "property": "lattice thermal conductivity", "of": {"temperature_K": 600}, "method": {"name": "the phonons' Boltzmann equation with three-phonon, four-phonon and isotope scattering, and wave-like tunnelling between branches, on forces from r²SCAN+rVV10", "program": "The DFT code, phono3py 4.13 and FourPhonon 1.3, with our own scripts for the force constants", "known_error": "In our test of r²SCAN near 300 K on 7 crystals with such strongly damped phonons, it was typically a factor of 1.4 from the measured value, and mostly too low."}, "notes": ["Te and S are ordered here on sites with like surroundings, over which a real sample may mix them at random. The conductivity is the ordered model's. Scattering by disorder is left out, so the disordered alloy's may be several times lower, above all where it mixes unlike masses.", "The conductivity is a mean over directions, for the perfect lattice as it is at 0 K, whether or not that survives to this temperature.", "The force constants were fitted to the forces in 54 randomly displaced supercells, with Born charges found by perturbation theory with r²SCAN.", "The strongest bonds set the cubic forces' share, which says little of a loosely held atom.", "The carriers' medians are weighted by the heat that each mode carries, and that of the free path needn't be the product of the other two. These medians follow whichever modes still carry the heat, so more scattering can raise them.", "Branches are counted from the lowest at each wavevector.", "The phonons' mesh has 245 wavevectors, and a listed mode's share of the heat is that of all its equivalent wavevectors together. The modes nearest Γ also stand for the longer waves that the mesh misses, so their shares, and those of the lowest frequencies, depend on the mesh.", "Tunnelling between branches is in the conductivity, and is left out of the shares of the heat and of the medians.", "An element's sites are numbered in the order in which the structure lists them.", "Wavevectors q are in the reciprocal axes of the conventional cell.", "The values leave out spin–orbit coupling.", "The remaining notes are on the crystal's structure and ground state.", "The gap in r²SCAN+rVV10 is typically 20 to 30% too narrow, by our tests.", "With spin–orbit coupling a gap in r²SCAN+rVV10 is usually too narrow, so it needn't be nearer the real one than the gap without."], "caution": "Some of these results are doubtful; see the notes after them.", "values": {"conductivity_W_per_m_K": 0.99, "conductivity_by_axis_W_per_m_K": {"a": 0.93, "b": 0.93, "c": 1.1}, "isotopically_pure_conductivity_W_per_m_K": 1.0, "conductivity_in_100_nm_grains_W_per_m_K": 0.8, "conductivity_by_axis_within_one_100_nm_grain_W_per_m_K": {"a": 0.76, "b": 0.76, "c": 0.88}, "frequency_below_which_heat_is_carried_in_100_nm_grains_cm-1": {"50%": 39, "90%": 88}, "percent_of_heat_by_the_lowest_three_branches_in_100_nm_grains": 69, "lattice_thermal_diffusivity_mm2_per_s": 0.68, "isochoric_heat_capacity_MJ_per_m3_K": 1.45, "heat_carriers": {"median_free_path_nm": 17, "median_speed_km_per_s": 2.1, "median_lifetime_ps": 6.8, "percent_of_heat_capacity_that_carries_half_the_heat": 0.68}, "frequency_below_which_heat_is_carried_cm-1": {"50%": 33, "90%": 74}, "percent_of_heat_by_frequency_cm-1": {"0 to 20": 17, "20 to 30": 23, "30 to 40": 21, "40 to 50": 14, "50 to 60": 11, "60 to 70": 3, "70 to 80": 2, "80 to 90": 1, "90 to 100": 2, "over 100": 5}, "percent_of_heat_by_branch": {"1": 21, "2": 24, "3": 29, "4": 5, "5": 5, "6": 1, "7 to 78": 14}, "modes_that_carry_the_most_heat": [{"branch": 3, "at": "q = (0, 0, 1/5)", "equivalent_wavevectors": 2, "frequency_cm-1": 26, "speed_km_per_s": 4.1, "lifetime_ps": 34, "percent_of_heat": 6.2}, {"branch": 3, "at": "q = (1/7, 0, 0)", "equivalent_wavevectors": 4, "frequency_cm-1": 21, "speed_km_per_s": 3.6, "lifetime_ps": 20, "percent_of_heat": 5.0}, {"branch": 2, "at": "q = (1/7, 0, 0)", "equivalent_wavevectors": 4, "frequency_cm-1": 13, "speed_km_per_s": 2.3, "lifetime_ps": 47, "percent_of_heat": 4.7}, {"branch": 3, "at": "q = (1/7, 0, 1/5)", "equivalent_wavevectors": 8, "frequency_cm-1": 33, "speed_km_per_s": 3.7, "lifetime_ps": 8.8, "percent_of_heat": 4.3}, {"branch": 1, "at": "q = (1/7, 0, 1/5)", "equivalent_wavevectors": 8, "frequency_cm-1": 19, "speed_km_per_s": 2.2, "lifetime_ps": 23, "percent_of_heat": 3.9}, {"branch": 3, "at": "q = (1/7, 1/7, 0)", "equivalent_wavevectors": 4, "frequency_cm-1": 31, "speed_km_per_s": 3.5, "lifetime_ps": 14, "percent_of_heat": 3.1}, {"branch": 2, "at": "q = (1/7, 1/7, 1/5)", "equivalent_wavevectors": 8, "frequency_cm-1": 23, "speed_km_per_s": 2.1, "lifetime_ps": 21, "percent_of_heat": 3.0}, {"branch": 2, "at": "q = (1/7, 0, 1/5)", "equivalent_wavevectors": 8, "frequency_cm-1": 20, "speed_km_per_s": 2.2, "lifetime_ps": 14, "percent_of_heat": 2.4}], "heat_capacity_weighted_anharmonic_linewidth_percent_of_frequency": 4.3, "cubic_forces_at_classical_thermal_displacements_percent_of_harmonic": 27, "four_phonon_percent_of_heat_carrying_phonons_scattering": 10, "tunnelling_percent_of_conductivity": 16}, "structure": {"cell": {"a": 8.311, "c": 10.62}, "sites": [["Ba", "4e", 0, 0, 0.2918], ["Ba", "4g", 0.1596, 0.6596, 0], ["Ga", "4f", 0, 0.5, 0.3371], ["Te", "4h", 0.1717, 0.6717, 0.5], ["S", "2a", 0, 0, 0], ["S", "8k", 0.35, 0.85, 0.2037]], "relaxed_in": "r²SCAN+rVV10", "starting_structure": "a guess, made by putting other elements into another crystal's structure, and relaxing or resizing it with learned potentials"}, "ground_state": {"method": "r²SCAN+rVV10", "program": "dft", "energy_above_hull_meV_per_atom": 0, "magnetic_order": "none"}, "notes_on_the_results": {"notes": ["The conductivity would be 10% higher without four-phonon scattering, and unchanged in the relaxation-time approximation.", "Our own correction for the longest sound waves, which phono3py's mesh samples poorly, gives 14% of the conductivity.", "The grains' walls are taken to scatter every phonon. The conductivity in grains includes 0.16 W/(m K) of tunnelling, which was calculated again with the walls' scattering added to the modes' widths. The values by axis within one grain include tunnelling.", "Tunnelling isn't calculated again for the mean values without four-phonon scattering and with one isotope of each element, but is held at 0.16 W/(m K).", "By the fitted force constants, the lowest optical mode at Γ is 57 cm⁻¹, moving the atoms mostly perpendicular to c, with 45% of its kinetic energy on Ba (36% on Ba1), 30% on Te and 20% on Ga; and the lowest mode of the waves that double the cell, at Z, is 31 cm⁻¹, moving the atoms mostly perpendicular to c, with 72% of its kinetic energy on Ba (41% on Ba2 and 32% on Ba1) and 17% on S (13% on S2). Under 40 cm⁻¹ the fit can be off by tens of cm⁻¹, and can hide a weak instability. A mode can be low because its atoms are heavy, so these shares needn't show which atom is held most loosely.", "At 600 K its phonons are strongly damped. Heat then also shifts their frequencies, which is left out, and can change the value by a third or more.", "A separate calculation of its harmonic spectrum, by frozen waves, found no imaginary mode at its own wavevectors."]}, "run_times": {"this_property": ["Drawing of randomly displaced supercells: 1 s on 4 vCPUs (AMD EPYC).", "r²SCAN+rVV10 single point, 58 runs: from 12 s (104 atoms, 2 k-points) to 1.8 min (130 atoms, 2×2×2 k-mesh) on 16 vCPUs (AMD EPYC), summing to 30 min.", "r²SCAN DFPT permittivity and Born charges with their ground state (26 atoms, 36 k-points, further k-points of its own for the field's response): 34 s on 16 vCPUs (AMD EPYC).", "phono3py and FourPhonon, phonon Boltzmann transport with three-phonon scattering and randomly sampled four-phonon processes, after a fit of force constants to given forces (26 atoms, 245 three-phonon q-points): 3.1 min on 16 vCPUs (AMD EPYC).", "Together these used 9.1 vCPU-hours."]}}